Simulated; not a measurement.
{"formula": "BiRhSe", "space_group": "P2_13", "property": "quasiparticle band gap", "method": {"name": "G₀W₀ from r²SCAN with the DFT code's correction for the incomplete basis, without phonons or spin–orbit coupling, but for the values that name the coupling", "program": "The DFT code, with the basis correction from", "known_error": "In our tests on 13 compounds of Ru, Pd, Os, Ir or Pt, G₀W₀ from r²SCAN with the basis correction and the self-energy's diagonal alone missed 8 measured band gaps by 0.1 eV on average (by 13% in the median) and by 0.3 at worst, and was too wide in 5 and too narrow in 3. It lay from 0.12 eV below to 0.54 eV above the 5 measured optical gaps, which excitons can lower, and differed from them by 10% in the median. Spin–orbit coupling was included in those tests. No compound of Rh was in those tests. In our tests on nine simple compounds of Tl, Pb or Bi, with an extrapolated basis, G₀W₀ from r²SCAN was 0.3 eV too wide on average with spin–orbit coupling."}, "notes": ["For the gap with spin–orbit coupling, each band edge is moved as the coupling moves it in r²SCAN.", "Coordinates of k are in the reciprocal axes of the conventional cell."], "values": {"band_gap_eV": 0.6, "gap_type": "indirect", "valence_top_at": "near k = (0.39, 0, 0.33)", "conduction_bottom_at": "near k = (0.46, 0.46, 0.46)", "least_direct_gap_eV": 0.93, "least_direct_gap_at": "near k = (0.24, 0, 0)", "numerical_error_eV": 0.25, "quasiparticle_weight_at_valence_top": 0.76, "quasiparticle_weight_at_conduction_bottom": 0.74, "gap_between_the_same_states_in_r²SCAN_eV": 0.44, "gap_between_the_same_states_with_bare_exchange_eV": 4.3, "band_gap_with_spin_orbit_eV": 0.48, "least_direct_gap_with_spin_orbit_eV": 0.86}, "structure": {"cell": {"a": 6.34}, "sites": [["Bi", "4a", 0.371, 0.371, 0.371], ["Rh", "4a", 0.0125, 0.0125, 0.0125], ["Se", "4a", 0.622, 0.622, 0.622]], "relaxed_in": "r²SCAN", "starting_structure": "a calculated one from the Materials Project"}, "ground_state": {"method": "r²SCAN", "program": "dft", "energy_above_hull_meV_per_atom": 0, "band_gap_eV": 0.44, "band_gap_with_spin_orbit_eV": 0.32, "magnetic_order": "none"}, "notes_on_the_results": {"notes": ["On 64 k-points, with the screening and the empty bands cut off at 100 eV, G₀W₀'s gap is an unconverged 0.88 eV between the final edge states. Extrapolating the mesh, from 32 and 64 points, changes that by 0.00 eV. The DFT code's own correction for the incomplete basis, taken from two further runs on that finer mesh, one without it and one with it and with the program's own choice of bands and screening cutoff, changes it by −0.28 eV. An edge lies between the mesh's points, where the correction is interpolated. The numerical error is about ±0.25 eV, mostly from the basis. The basis's share of that error isn't measured for this crystal, but is taken as 40% of the correction, and at least 0.25 eV.", "The compact d levels of Rh converge very slowly with the basis in GW, so where they form a band edge, the gap rests on the DFT code's correction for that basis, and may be off by a few tenths of an eV. Its accuracy isn't established for Rh, where the error may be larger.", "With the coupling, r²SCAN's least direct gap is 0.72 eV. Its bands are taken not to be inverted, since the states on the gap's two sides don't exchange their weights on the elements.", "As is usual, this G₀W₀ takes only the self-energy's diagonal, and linearises the quasiparticle equation. The weights Z are from the runs without the basis correction.", "The DFT code gives the quasiparticle levels and their correction for the basis, and our own scripts extrapolate them in k-points and interpolate them onto a denser mesh of k-points."]}, "run_times": {"this_property": ["G₀W₀@r²SCAN quasiparticle energies with their ground state, 2 runs (12 atoms, 675 bands, 100 eV screening cutoff): 23 s (32 k-points) and 52 s (4×4×4 k-mesh) on 16 vCPUs (AMD EPYC).", "r²SCAN single point with band energies, 3 runs (12 atoms): from 11 s (54 k-points, bands at 8 k-points) to 18 s (5×5×5 k-mesh, bands at 5 k-points) on 4 vCPUs, summing to 42 s.", "G₀W₀@r²SCAN quasiparticle energies without the basis correction, with their ground state (12 atoms, 4×4×4 k-mesh, 675 bands, 100 eV screening cutoff): 3.6 min on 4 vCPUs (Intel Xeon).", "G₀W₀@r²SCAN quasiparticle energies with the basis correction, with their ground state (12 atoms, 4×4×4 k-mesh, 449 bands, 100 eV screening cutoff): 4.2 min on 4 vCPUs (Intel Xeon).", "r²SCAN+SOC single point with band energies, 2 runs (12 atoms, 54 k-points): 18 s (bands at 8 k-points) and 30 s (with a search for the band edges over many further k-points) on 16 vCPUs (AMD EPYC).", "Together these used 67 vCPU-minutes."]}}